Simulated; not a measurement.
{"material": "amorphous La₂Si₂O₇", "defect": "Al in place of La", "method": "These results are calculated by density functional theory, in the hybrid HSE06 unless a key names another functional. The film is modelled by 6 periodic cells, with no surface, which were chosen from 8 for a low energy, a wide gap and few dangling bonds. First the learned potential PET-MAD-S 1.6 quenched them from the melt at about 70 K/ps, with springs to keep hot anions from pairing. r²SCAN then aged each by keeping whichever of over 100 local disturbances lowered it, and r²SCAN+rVV10 relaxed it to zero stress. Plain r²SCAN then relaxed its atoms once more. Each site is a random La atom of a cell. The film only relaxes about the defect, and isn't melted or annealed with it, so an impurity that was there during growth may be bonded otherwise. Our plane-wave PAW DFT code relaxed each charge at fixed volume and spin, first in r²SCAN (500 eV) from distorted starts and from the neighbouring charges' structures, and then in HSE06 (450 eV) from the best of those, at Γ. Spin–orbit coupling and zero-point motion are left out. Charged cells have Kumagai and Oba's correction, and vertical levels that of Gake et al., both in our own code, with the film's dielectric constants from perturbation theory in r²SCAN, at Γ in one to three of its cells.", "known_error": "In our tests, mostly on vacancies, H and main-group guests in oxides and nitrides, a site's thermodynamic level in HSE06 moved by 0.05 eV in VASP at the same structures (root mean square), by 0.2 in a cell four times as large, and by 0.2 with 60% more starts, which moved a mean of six sites by 0.1. Most hardly moved, and a few by 1 eV or more. Those starts moved HSE06's vertical levels by 0.4 eV, and formation energies in both HSE06 and r²SCAN by 0.2, apart from two sites in Si₃N₄. Where we compared them, HSE06's gaps of such cells lay from about 1.5 eV under measured ones (SiO₂ and AlN) to about 1 over (Nb₂O₅), so whether a level near an edge is in a real film's gap isn't settled.", "check_against_measurements": "In HSE06, eleven vertical levels in amorphous oxides were 0.9 eV from measured absorption, photoemission and detrapping energies (root mean square), which misses our bar of 0.6, though an absorption also has the attraction that these leave out. The error in a change was 1.2 eV, against 2.1 for predicting none. HSE06's thermodynamic levels in two silicate glasses failed against redox potentials in melts: under 80% of pairs were in order, and changes were worse than predicting none. A melt compensates each charge and these cells don't, and the errors follow the defect's charge, by about 1 eV for each unit.", "definitions": "A level is the Fermi level at which two relaxed charges are equal in energy, whatever barrier lies between them. A vertical level keeps the atoms of its first charge, and has no attraction between electron and hole. Each method's edges are its own highest filled and lowest empty levels of the same cell with nothing added. They can be tail states, and they and the film's own traps can lie on the miscoordinated atoms that a fast quench leaves. U is the level at which a charge gains an electron less that at which it loses one. It is given only at sites where every carrier is on or beside the defect, and the spin on the Al changes in both steps with no bond between anions made or broken, so its mean needn't be the difference of the mean levels. A carrier counts as spread if under about half of it lies in a sphere of 15 atoms' volume. So small a cell can't hold a shallow, hydrogen-like state. A state with no unpaired electron is spin-restricted. Each method has its own state of each charge, which is the lowest that it found, except that one with a spread carrier has to be 0.7 eV lower to count, and one with a carrier trapped elsewhere 0.5 eV. Charges that weren't tried can be lower, as the film itself can trap further carriers. A bond is any contact within 0.45 Å of the covalent radii's sum that no third atom bridges at over 80°. Formation energies have the Fermi level at the method's own valence edge, and exchange atoms with fcc Al and double hcp La. They leave out what the glass itself gained, where undoing the defect shows a gain. If the Al held all the change, its formal valence would be the charge plus 3. An atom's spin or share is that in its Voronoi cell.", "charges_tried": ["+1", "0", "−1"], "site": "3 of 6", "place_angstrom": [6.81, 10.69, 10.8], "bonds_of_the_La_that_was_there_in_r2scan": "O at 2.35, O at 2.39, O at 2.44, O at 2.47, O at 2.47, O at 2.50, O at 3.11 Å", "the_host_cells_atoms_by_number_of_bonds_in_r2scan": {"La": {"6": 5, "7": 5, "8": 8, "9": 2}, "O": {"2": 6, "3": 41, "4": 23}, "Si": {"4": 20}}, "structure_before_relaxing_made_from_the_r2scan_host": {"lattice_angstrom": [[11.81, 0.289, 0.08], [0.31, 12.136, 0.123], [0.08, 0.119, 11.095]], "positions_angstrom": {"La1": [2.9, 0.61, 9.01], "La2": [9.07, 11.28, 7.89], "La3": [2.31, 6.81, 6.13], "La4": [4.66, 9.2, 4.37], "La5": [11.25, 7.56, 8.66], "La6": [0.6, 5.82, 1.47], "La7": [9.57, 10.45, 2.65], "La8": [7.9, 5.48, 3.85], "La9": [0.97, 10.53, 6.26], "La10": [8.56, 6.99, 11.6], "La11": [9.14, 1.71, 4.58], "La12": [5.06, 5.18, 8.79], "La13": [9.19, 1.2, 11.03], "La14": [0.87, 11.96, 1.95], "La15": [0.75, 3.51, 7.18], "La16": [2.43, 9.13, 9.3], "La17": [5.68, 0.38, 2.59], "La18": [8.43, 3.97, 7.58], "La19": [3.41, 3.12, 1.04], "O20": [3.61, 7.03, 4.22], "O21": [7.1, 0.71, 9.63], "O22": [8.94, 7.86, 9.38], "O23": [3.94, 8.6, 0.26], "O24": [1.64, 11.87, 4.22], "O25": [6.65, 7.6, 4.76], "O26": [5.0, 1.09, 6.69], "O27": [6.82, 0.6, 4.6], "O28": [8.92, 9.14, 4.76], "O29": [3.34, 6.92, 8.65], "O30": [2.51, 10.79, 0.04], "O31": [4.67, 9.29, 6.69], "O32": [6.91, 8.97, 8.21], "O33": [2.03, 9.01, 4.79], "O34": [6.86, 9.89, 3.4], "O35": [3.17, 5.23, 2.19], "O36": [11.98, 10.16, 3.12], "O37": [2.94, 4.69, 10.07], "O38": [4.77, 1.83, 10.42], "O39": [10.56, 5.8, 10.9], "O40": [9.24, 3.58, 9.91], "O41": [4.37, 11.6, 4.32], "O42": [10.91, 11.25, 0.69], "O43": [5.34, 5.19, 3.84], "O44": [10.7, 5.78, 3.21], "O45": [1.29, 7.5, 2.7], "O46": [10.44, 9.49, 6.88], "O47": [10.03, 0.85, 8.82], "O48": [5.5, 2.84, 2.14], "O49": [9.65, 4.89, 5.37], "O50": [5.05, 7.22, 2.17], "O51": [1.03, 3.55, 1.19], "O52": [6.73, 11.1, 6.85], "O53": [10.39, 2.67, 6.82], "O54": [5.1, 10.7, 8.98], "O55": [7.32, 4.92, 1.54], "O56": [7.09, 2.51, 0.25], "O57": [8.72, 7.52, 6.82], "O58": [2.34, 10.97, 8.01], "O59": [1.3, 5.56, 8.09], "O60": [6.45, 3.23, 8.85], "O61": [10.83, 12.27, 6.54], "O62": [1.3, 6.91, 10.31], "O63": [0.58, 4.98, 5.29], "O64": [9.18, 10.7, 10.1], "O65": [11.88, 3.7, 9.9], "O66": [11.14, 1.9, 0.81], "O67": [4.91, 10.83, 1.3], "O68": [2.7, 1.45, 5.34], "O69": [0.65, 1.19, 7.76], "O70": [4.4, 5.44, 6.44], "O71": [7.17, 6.17, 8.38], "O72": [11.66, 9.65, 9.78], "O73": [9.96, 8.83, 0.77], "O74": [7.87, 11.76, 1.43], "O75": [10.86, 7.32, 5.41], "O76": [6.65, 8.42, 11.42], "O77": [1.23, 8.38, 7.42], "O78": [2.95, 1.18, 2.58], "O79": [3.14, 2.72, 7.54], "O80": [4.57, 3.16, 5.2], "O81": [2.78, 9.71, 2.43], "O82": [7.78, 1.22, 6.79], "O83": [5.24, 6.3, 10.8], "O84": [10.06, 0.36, 3.17], "O85": [8.05, 2.83, 2.81], "O86": [6.83, 4.41, 5.77], "O87": [8.32, 7.65, 2.77], "O88": [1.84, 1.67, 10.84], "O89": [10.46, 5.19, 8.32], "Si90": [5.71, 10.0, 7.66], "Si91": [2.77, 0.45, 4.03], "Si92": [7.58, 8.55, 3.9], "Si93": [3.86, 2.16, 6.22], "Si94": [6.98, 3.34, 1.68], "Si95": [10.54, 10.11, 10.84], "Si96": [2.23, 5.96, 9.38], "Si97": [3.55, 10.04, 1.01], "Si98": [6.31, 2.08, 9.98], "Si99": [10.89, 1.29, 7.54], "Si100": [7.85, 7.6, 8.21], "Si101": [5.18, 7.51, 0.56], "Si102": [0.5, 2.51, 0.08], "Si103": [10.47, 4.58, 9.84], "Si104": [1.49, 8.96, 3.25], "Si105": [4.2, 6.11, 3.05], "Si106": [10.94, 5.74, 4.8], "Si107": [9.76, 8.39, 5.94], "Si108": [5.27, 4.61, 5.38], "Si109": [6.45, 0.54, 6.17], "Al110": [6.81, 10.69, 10.8]}}, "gap_in_hse06_ev": 5.94, "gap_in_r2scan_ev": 4.68, "levels": [{"charges": "+1/0", "above_valence_edge_in_hse06_ev": 1.05, "below_conduction_edge_in_hse06_ev": 4.89, "above_valence_edge_in_r2scan_ev": 0.28, "notes_on_hse06": ["Here the spin changes on the atoms beside the Al, and hardly on the Al itself."]}, {"charges": "0/−1", "above_valence_edge_in_hse06_ev": 5.04, "below_conduction_edge_in_hse06_ev": 0.9, "above_valence_edge_in_r2scan_ev": 4.25, "notes_on_hse06": ["Here a carrier lies mainly on the film's atoms beyond the defect's first neighbours at charge −1, in a trap that the film has anyway or that the defect made."]}], "vertical_levels": [{"from_charge": "+1", "to_charge": "0", "above_valence_edge_in_hse06_ev": 3.32, "below_conduction_edge_in_hse06_ev": 2.61}], "states_in_hse06": [{"charge": "+1", "unpaired_electrons": 1, "carriers": "on or beside the defect", "lowest_of_the_charges_tried_at_fermi_levels": "below 1.05 eV", "formation_energy_in_r2scan_ev": 2.17, "correction_included_in_hse06_ev": -0.13, "bonds_of_the_added_Al": "O at 1.84, O at 1.85, O at 1.86, O at 1.94, O at 1.96 Å", "atoms_with_most_spin": [{"atom": "O74", "spin": 0.56, "from_the_added_atom_angstrom": 1.9, "bonds": "Al at 1.86, La at 2.42, La at 2.49 Å"}, {"atom": "O21", "spin": 0.43, "from_the_added_atom_angstrom": 2.6, "bonds": "Si at 1.64, La at 2.57 Å"}], "other_minima": [{"uncorrected_energy_over_this_in_hse06_ev": 0.59, "unpaired_electrons": 1}], "unpaired_electrons_tried_in_either_method": [1], "starts": {"HSE06": 3, "r²SCAN": 11}, "largest_force_ev_per_angstrom": 0.027, "relaxed_positions_of_atoms_that_moved_over_0.15_angstrom": {"La1": [2.61, 0.92, 8.97], "La2": [9.07, 11.16, 8.02], "La4": [4.7, 9.26, 4.75], "La5": [11.25, 7.68, 8.75], "La6": [0.84, 5.85, 1.3], "La7": [10.18, 9.74, 2.72], "La8": [7.89, 5.69, 4.04], "La11": [9.0, 1.27, 4.48], "La13": [9.01, 1.32, 11.18], "La14": [0.93, 11.88, 1.77], "La15": [0.46, 3.67, 7.0], "La16": [2.85, 9.21, 9.09], "La17": [5.55, 0.22, 2.6], "La18": [8.34, 3.76, 7.63], "La19": [3.4, 3.08, 1.19], "O20": [3.77, 7.12, 4.19], "O21": [6.91, 0.78, 9.8], "O22": [8.9, 7.57, 9.31], "O23": [4.05, 8.48, 0.2], "O24": [1.52, 11.88, 4.11], "O27": [6.65, 0.53, 4.66], "O28": [8.77, 9.34, 4.84], "O30": [2.48, 10.59, 0.12], "O31": [4.61, 9.33, 7.21], "O32": [7.13, 8.78, 7.86], "O34": [6.62, 10.0, 3.44], "O35": [3.34, 5.24, 2.19], "O36": [12.41, 10.05, 2.77], "O37": [2.96, 4.92, 10.24], "O38": [4.53, 2.05, 10.39], "O41": [4.23, 11.54, 4.4], "O42": [10.49, 11.16, 0.68], "O44": [10.95, 5.94, 2.94], "O45": [1.53, 7.4, 2.7], "O47": [9.82, 0.94, 8.88], "O48": [5.5, 2.71, 2.28], "O49": [9.86, 5.09, 5.16], "O50": [5.29, 7.12, 2.08], "O51": [1.03, 3.51, 1.35], "O53": [10.24, 2.62, 6.73], "O54": [5.73, 10.41, 9.41], "O55": [7.51, 4.69, 1.94], "O56": [6.86, 2.79, 0.16], "O57": [8.96, 7.36, 6.7], "O58": [2.35, 11.13, 8.02], "O60": [6.31, 3.19, 8.77], "O61": [10.84, 12.21, 6.69], "O62": [1.35, 7.13, 10.18], "O63": [0.64, 5.36, 5.24], "O64": [8.51, 10.49, 10.24], "O65": [11.83, 3.71, 10.1], "O66": [11.05, 1.87, 0.99], "O67": [5.03, 10.8, 0.95], "O69": [0.47, 1.39, 7.88], "O71": [7.21, 5.99, 8.05], "O72": [10.89, 9.95, 9.42], "O73": [9.96, 8.63, 0.58], "O74": [7.31, 11.9, 0.84], "O75": [10.77, 7.65, 4.87], "O76": [6.77, 8.86, 11.57], "O78": [2.99, 1.04, 2.53], "O79": [2.94, 2.75, 7.43], "O81": [3.21, 9.56, 2.48], "O83": [5.96, 6.59, 10.69], "O84": [9.9, -0.25, 3.33], "O85": [8.06, 2.11, 2.39], "O86": [6.89, 4.27, 5.71], "O87": [8.33, 7.87, 2.79], "O88": [1.68, 1.59, 11.0], "Si90": [5.94, 9.89, 7.9], "Si92": [7.5, 8.74, 3.88], "Si94": [6.97, 3.16, 1.78], "Si95": [10.03, 10.11, 10.77], "Si97": [3.69, 9.93, 0.95], "Si98": [6.09, 2.19, 10.03], "Si99": [10.75, 1.32, 7.61], "Si100": [7.97, 7.39, 8.02], "Si101": [5.45, 7.68, 0.56], "Si102": [0.39, 2.5, 0.27], "Si104": [1.85, 8.86, 3.19], "Si105": [4.35, 6.16, 3.04], "Si106": [11.05, 6.0, 4.54], "Al110": [6.71, 10.59, 10.96]}}, {"charge": "0", "unpaired_electrons": 0, "lowest_of_the_charges_tried_at_fermi_levels": "above 1.05 eV and below 5.04 eV", "formation_energy_in_r2scan_ev": 2.45, "bonds_of_the_added_Al": "O at 1.94, O at 1.96, O at 1.97, O at 1.98, O at 2.00, O at 2.03 Å", "other_minima": [{"uncorrected_energy_over_this_in_hse06_ev": 0.06, "unpaired_electrons": 0}], "unpaired_electrons_tried_in_either_method": [0], "starts": {"HSE06": 3, "r²SCAN": 10}, "largest_force_ev_per_angstrom": 0.016, "relaxed_positions_of_atoms_that_moved_over_0.15_angstrom": {"La1": [2.56, 0.76, 9.09], "La2": [9.11, 11.06, 7.95], "La4": [4.66, 9.21, 4.72], "La6": [0.82, 5.9, 1.3], "La7": [9.58, 10.25, 2.57], "La8": [7.87, 5.57, 3.98], "La11": [9.04, 1.55, 4.55], "La12": [5.14, 5.24, 8.96], "La13": [8.92, 1.24, 11.19], "La15": [0.54, 3.55, 7.19], "La16": [2.94, 9.19, 9.0], "La17": [5.72, 0.2, 2.63], "La18": [8.31, 3.72, 7.68], "La19": [3.3, 3.03, 1.23], "O21": [6.63, 0.57, 10.04], "O22": [8.93, 7.63, 9.29], "O29": [3.47, 6.87, 8.58], "O30": [2.66, 10.79, -0.26], "O31": [4.69, 9.35, 7.13], "O32": [7.18, 8.77, 7.79], "O33": [2.11, 9.06, 4.62], "O34": [6.7, 9.89, 3.59], "O36": [12.06, 10.08, 2.87], "O37": [2.96, 4.93, 10.26], "O38": [4.42, 2.08, 10.41], "O39": [10.54, 5.94, 10.85], "O40": [9.12, 3.72, 10.0], "O42": [10.6, 11.26, 0.58], "O44": [11.06, 5.85, 3.0], "O45": [1.66, 7.6, 2.41], "O46": [10.52, 9.37, 6.77], "O47": [9.75, 0.89, 8.9], "O48": [5.43, 2.7, 2.28], "O49": [9.82, 4.85, 5.07], "O50": [5.21, 7.22, 2.11], "O51": [0.96, 3.55, 1.33], "O54": [5.76, 10.35, 9.4], "O55": [7.38, 4.72, 1.85], "O56": [6.83, 2.65, 0.19], "O57": [8.97, 7.26, 6.7], "O60": [6.3, 3.07, 8.83], "O61": [10.85, 12.18, 6.72], "O62": [1.36, 7.15, 10.15], "O64": [8.61, 10.65, 10.19], "O65": [11.78, 3.73, 10.08], "O66": [10.91, 1.95, 0.99], "O67": [5.07, 10.99, 0.95], "O69": [0.44, 1.29, 8.01], "O70": [4.53, 5.41, 6.54], "O71": [7.21, 5.97, 8.13], "O72": [10.94, 9.91, 9.39], "O73": [9.87, 8.78, 0.63], "O74": [7.73, 11.49, 1.38], "O75": [10.94, 7.36, 5.11], "O76": [6.77, 8.98, 11.6], "O77": [1.39, 8.37, 7.37], "O78": [2.85, 1.07, 2.57], "O79": [2.95, 2.66, 7.49], "O81": [2.87, 9.98, 2.25], "O83": [5.91, 6.73, 10.71], "O84": [10.01, 0.13, 3.26], "O85": [7.99, 2.22, 2.49], "O86": [6.87, 4.22, 5.71], "O88": [1.57, 1.58, 11.04], "Si90": [6.0, 9.89, 7.89], "Si94": [6.89, 3.17, 1.76], "Si95": [10.1, 10.17, 10.73], "Si97": [3.68, 10.17, 0.82], "Si98": [6.0, 2.05, 10.07], "Si99": [10.73, 1.26, 7.67], "Si100": [7.98, 7.37, 8.01], "Si101": [5.44, 7.83, 0.59], "Si102": [0.31, 2.52, 0.27], "Si104": [1.67, 9.04, 3.04], "Si106": [11.09, 5.75, 4.59], "Si107": [9.84, 8.29, 5.82], "Al110": [6.83, 10.85, 10.99]}}, {"charge": "−1", "unpaired_electrons": 1, "carriers": "some trapped elsewhere in the film", "lowest_of_the_charges_tried_at_fermi_levels": "above 5.04 eV", "formation_energy_in_r2scan_ev": 6.7, "correction_included_in_hse06_ev": 0.31, "bonds_of_the_added_Al": "O at 1.73, O at 1.74, O at 1.78, O at 1.79 Å", "atoms_with_most_spin": [{"atom": "La11", "spin": 0.43, "from_the_added_atom_angstrom": 5.4, "bonds": "O at 2.23, O at 2.51, O at 2.59, O at 2.59, O at 2.63, O at 2.82 Å"}], "other_minima": [{"uncorrected_energy_over_this_in_hse06_ev": 0.15, "unpaired_electrons": 1}], "unpaired_electrons_tried_in_either_method": [1], "starts": {"HSE06": 3, "r²SCAN": 14}, "largest_force_ev_per_angstrom": 0.04, "relaxed_positions_of_atoms_that_moved_over_0.15_angstrom": {"La2": [8.84, 11.27, 8.12], "La3": [2.55, 6.86, 6.23], "La7": [9.69, 10.42, 2.83], "La8": [8.44, 4.89, 3.73], "La9": [0.85, 10.43, 6.22], "La10": [8.39, 6.95, 11.52], "La11": [9.01, 1.32, 4.72], "La13": [9.12, 0.98, 11.04], "La17": [5.55, 0.68, 2.59], "O25": [6.45, 7.86, 4.88], "O26": [4.84, 1.01, 6.73], "O27": [6.57, 0.48, 4.59], "O28": [8.94, 8.86, 4.62], "O30": [2.68, 10.9, 0.04], "O31": [4.45, 9.08, 6.66], "O32": [6.73, 8.75, 8.1], "O34": [7.09, 9.54, 3.03], "O36": [12.0, 10.18, 3.36], "O37": [3.11, 4.77, 10.11], "O42": [10.96, 11.09, 0.85], "O44": [10.87, 5.73, 3.32], "O48": [5.43, 2.98, 1.98], "O49": [9.98, 4.97, 5.58], "O52": [6.47, 10.92, 6.83], "O54": [4.74, 10.46, 8.89], "O55": [7.53, 4.75, 1.41], "O56": [7.08, 2.33, 0.22], "O58": [2.11, 11.0, 8.0], "O63": [0.84, 5.15, 5.34], "O64": [9.24, 10.73, 10.25], "O66": [11.14, 1.81, 0.67], "O67": [5.02, 10.68, 1.54], "O68": [2.78, 1.69, 5.16], "O70": [4.68, 5.52, 6.47], "O71": [7.3, 6.06, 8.38], "O72": [11.62, 9.45, 10.0], "O73": [9.79, 8.77, 0.94], "O74": [7.69, 11.58, 1.55], "O75": [11.0, 7.42, 5.47], "O76": [6.66, 8.79, 11.59], "O80": [4.84, 3.2, 5.35], "O82": [7.6, 0.99, 6.77], "O83": [5.72, 6.59, 10.72], "O84": [10.15, 0.38, 3.05], "O85": [7.87, 2.58, 2.77], "O86": [7.08, 4.5, 5.64], "O87": [8.15, 7.09, 2.88], "Si90": [5.51, 9.79, 7.66], "Si92": [7.58, 8.22, 3.86], "Si95": [10.48, 9.99, 10.99], "Si101": [5.27, 7.68, 0.57], "Si106": [11.16, 5.84, 4.91], "Si108": [5.5, 4.7, 5.35], "Si109": [6.24, 0.35, 6.17], "Al110": [6.81, 10.26, 12.5]}}]}